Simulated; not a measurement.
{"property": "adsorption energy", "adsorbate": "GaEt3", "adsorbate_name": "triethylgallium", "adsorbate_formula": "C6H15Ga", "surface": "bare rutile SnO₂(110)", "series": ["Adsorption of GaEt3 on bare oxides, changing the oxide", "Adsorption of GaEt3 on rutile SnO₂(110), changing how the surface is ended"], "definition": "The energy of the slab with one adsorbate, less those of the relaxed clean slab and the free adsorbate, so that a negative one means binding. It has no zero-point, thermal or spin–orbit term.", "method": "Plane-wave PAW DFT, with a dipole correction and Gaussian smearing of 0.01 eV, extrapolated to none. r²SCAN+rVV10 relaxed the slabs at a cutoff of 570 eV with the Γ point. rev-vdW-DF2, RPBE-D3 and HSE06-D3 are self-consistent single points on those structures, at 510 eV. D3 is the dftd3 library's, with zero damping for RPBE and Becke–Johnson damping for HSE06. The free adsorbate is in a box, at Γ, relaxed from a conformer that the learned potential OrbMol chose. The DFT code's cutoffs are the middle of a smooth edge, and its single points have its search for lower electronic states. Its runs with the adsorbate are spin-polarised, with a free moment. This state may have a partly filled band, so it and the clean slab also had single points with a Γ-centred 3×3 mesh. Those raise its energy in r²SCAN+rVV10 by 0.31 eV (14% of the first value), and give the values here. The structures were relaxed on the first mesh, from which the levels, moments and other properties come too. The lowest few structures were ranked again on the denser mesh, which gives the other relaxed structures' energies.", "slab": "The slab was cut from the bulk crystal, with 4 trilayers, of which the lowest 2 are held. Its back is bare and relaxed. Its cell has 96 O and 48 Sn, and one adsorbate on one side, which is 0.78 per nm².", "search": "The learned potential PET-MAD with D3 and another learned potential proposed poses from 240 starts and 48 further moves. DFT took a few steps in 13 trials, and went on to relax 5. The search was for the whole molecule, and didn't look for its reactions, whose products may lie much lower. Starts were put in contact, so a barrier may lie between the gas and a structure here.", "known_errors": "Against 25 measured energies of small molecules on bare MgO, TiO₂ and ZnO, r²SCAN+rVV10 passed our check. It missed them by 0.12 eV on average (20% of their mean), always binding too strongly, and changes between like cases by 0.08 eV (23%). The other methods' errors in the energies were 9% in rev-vdW-DF2, 17% in RPBE-D3, 24% in HSE06-D3 and 19% in ωB97M-V. None of those adsorbates had Ga, so this case counts as unchecked. In 76 adsorptions of molecules on silicon and, less often, its oxide and nitride, mostly weak ones, the mean differences from our values corrected to CCSD(T) were 8% (0.05 eV) for r²SCAN+rVV10, 10% for rev-vdW-DF2, 12% for ωB97M-V, 15% for RPBE-D3 and 17% for HSE06-D3. In 70 random cases, two searches that were at least as thorough as this one differed by over 0.05 eV in five (by up to 1.2 eV, or about 50%), and in a sixth only one of them found a minimum with the molecule whole. So a lower structure is missed in a few per cent or more. In 25 cases, 1.3 to 2 times the area moved the energy by 0.02 eV on average (1%), and 0.19 at most. In 27 cases on nine crystalline faces, a slab half as thick again moved it by 0.01 eV on average (1%) and 0.08 at most, but on rutile TiO₂(110) the thickness moved it by up to 0.3 eV (12%).", "notes": ["Binding on this face changes with the number of layers. On the bare slab, split water is bound about 0.1 eV (6%) more weakly than with five or six."], "doubts": ["Some of these results are doubtful; see the notes after them."], "adsorption_energy_eV": {"r²SCAN+rVV10": -1.81, "rev-vdW-DF2": -1.68, "RPBE-D3": -1.43, "HSE06-D3": null}, "why_null": {"HSE06-D3": "It was run only on the first mesh, which is too coarse for this state."}, "agreement": "The 3 functionals agree on the sign. They span 0.38 eV, or 21% of r²SCAN+rVV10's value.", "energy_from_the_free_adsorbate_on_the_first_mesh_which_is_too_coarse_eV": {"r²SCAN+rVV10": -2.12, "rev-vdW-DF2": -1.98, "RPBE-D3": -1.73, "HSE06-D3": -1.93}, "lower_product_from_another_start": {"about": "So in r²SCAN+rVV10 the whole adsorbate is at best metastable. The barrier to this wasn't calculated and may be high, and other products may lie lower.", "mesh": "This state may have a partly filled band, so it and the clean slab also had single points with a Γ-centred 3×3 mesh. Those raise its energy in r²SCAN+rVV10 by 0.90 eV (20% of the first value), and give the values here. A rise from filling a band belongs to this coverage, and would be smaller for a more dilute adsorbate.", "binding": "It is split into C4H10Ga (bonded to the surface's O) and C2H5 (bonded to the surface's O). Within the adsorbate 1 Ga–C bond opened.", "energy_from_the_same_zero_eV": {"r²SCAN+rVV10": -3.57, "rev-vdW-DF2": -3.79, "RPBE-D3": -3.32, "HSE06-D3": null}, "why_null": {"HSE06-D3": "It was run only on the first mesh, which is too coarse for this state."}, "the_same_on_the_first_mesh_which_is_too_coarse_eV": {"r²SCAN+rVV10": -4.46, "rev-vdW-DF2": -4.68, "RPBE-D3": -4.21, "HSE06-D3": -4.4}}, "in_r²SCAN+rVV10": {"geometry": {"about": "A bond here is a distance within 0.4 Å of the sum of two covalent radii, or 0.3 Å with H.", "binding": "Its Ga is bonded to 1 O of the surface.", "bonds_to_the_surface": {"adsorbate Ga (which had bonds to 3 C) to surface O (which had bonds to 2 Sn)": {"ang": [1.9], "bond_index_ICOBI": [0.59]}}, "height_of_its_lowest_C_over_the_outermost_O_ang": 1.74, "its_most_changed_bonds_free_and_adsorbed_ang": {"Ga–C": [[1.971, 2.338], [1.971, 1.975], [1.971, 1.972]], "C–C": [[1.528, 1.479], [1.528, 1.524], [1.528, 1.527]], "C–H": [[1.097, 1.086], [1.092, 1.101], [1.092, 1.101], [1.096, 1.088]]}, "angles_free_and_adsorbed_deg": {"at its bonded Ga": [[119.9, 120.0, 120.0], [97.5, 107.2, 135.8]]}, "largest_move_in_the_slab_but_for_H_ang": {"Sn": 0.14}, "shortest_distance_to_its_periodic_images_ang": 5.62}, "parts_of_the_energy_on_the_first_mesh_eV": {"straining_the_slab": 0.46, "straining_the_adsorbate": 1.65, "between_its_periodic_images_without_the_slab": 0.0, "joining_the_two_in_those_shapes": -4.23}, "rVV10's_term_within_the_whole_eV": -0.63, "bader_charges_e": {"net_on_the_adsorbate's_atoms": 0.79, "at_its_closest_bonds_before_and_after": {"adsorbate Ga (which had bonds to 3 C)": [1.26, 1.4], "surface O (which had bonds to 2 Sn)": [-1.22, -1.32]}}, "dipole_of_the_free_adsorbate_debye": 0.01, "shift_of_the_vacuum_level_on_adsorption_eV": -1.93, "moments_muB": {"free_adsorbate": 0.0, "clean_slab": 0.0, "slab_with_the_adsorbate": 0.0, "of_which_on_the_adsorbate_by_hirshfeld": 0.96, "largest_on_an_atom_of_the_slab": {"Sn": -0.04}}, "other_relaxed_structures": [{"binding": "Its Ga is bonded to 1 O of the surface.", "closest_bonds": ["adsorbate Ga (which had bonds to 3 C) to surface O (which had bonds to 2 Sn), 1.90 Å"], "energy_from_the_same_zero_eV": -1.73}, {"binding": "Its C is near enough to the surface's Sn for a long or partial bond.", "closest_bonds": ["adsorbate C (which had bonds to 1 C, 2 H and 1 Ga) to surface Sn (which had bonds to 5 O), 2.72 Å"], "energy_from_the_same_zero_eV": -1.6}], "structure": {"about": "In Å, from the slab's nearest atom, with z along the outward normal.", "cell_ang": [[11.709, 0.0, 0.0], [4.018, 10.997, 0.0], [0.0, 0.0, 34.0]], "adsorbate": ["Ga -0.41 -0.24 1.84", "C -1.86 2.35 1.78", "C -2.00 0.88 2.19", "H -2.82 2.85 1.65", "H -1.30 2.93 2.51", "H -1.28 2.45 0.85", "H -2.76 0.37 1.59", "H -2.31 0.80 3.23", "C 2.51 0.54 2.91", "C 1.19 1.20 2.76", "H 2.86 0.13 1.96", "H 3.25 1.30 3.19", "H 2.51 -0.23 3.68", "H 0.62 1.43 3.65", "H 1.07 1.87 1.91", "C 1.50 -2.55 1.76", "C 0.14 -2.08 2.28", "H 1.76 -2.03 0.83", "H 2.31 -2.32 2.45", "H 1.53 -3.63 1.58", "H 0.05 -2.27 3.35", "H -0.68 -2.63 1.79"], "nearest_atoms_of_the_slab": ["O 0.00 0.00 0.00", "O 2.61 1.84 0.01", "Sn 1.94 -2.75 -1.56", "Sn -1.92 2.77 -1.56", "O 0.12 2.63 -1.28", "O 2.52 -0.79 -1.28", "O -2.57 -1.79 0.00", "O -0.10 -2.61 -1.30", "O -2.49 0.81 -1.30", "O 1.33 -4.68 -1.25", "O -1.30 4.70 -1.25", "O -3.94 2.86 -1.25", "O 3.96 -2.83 -1.25", "O -3.83 5.51 0.03", "Sn 1.35 0.95 -1.25", "Sn -1.33 -0.93 -1.30", "Sn -4.54 0.93 -1.57", "Sn 0.71 4.60 -1.57", "Sn 4.56 -0.91 -1.57", "Sn -0.69 -4.57 -1.57"]}}, "orbital_levels_from_the_vacuum_eV": {"about": "A thin slab's edges differ from a thick crystal's, and may be those of either face. An empty level within 1.2 eV of the vacuum is left out.", "r²SCAN+rVV10": {"clean_slab_over_the_whole_zone": {"highest_filled": -7.83, "lowest_empty": -6.4}, "free_adsorbate": {"highest_filled": -5.84}, "with_the_adsorbate_on_the_mesh": {"highest_filled": -4.8, "lowest_empty": -4.73, "shares_of_those_on_the_adsorbate": [0.03, 0.03]}}, "HSE06": {"clean_slab_over_the_whole_zone": {"highest_filled": -8.64, "lowest_empty": -6.22}, "free_adsorbate": {"highest_filled": -6.43}, "with_the_adsorbate_on_the_mesh": {"highest_filled": -4.75, "lowest_empty": -4.54, "shares_of_those_on_the_adsorbate": [0.03, 0.02]}}}, "notes_on_the_results": {"doubts": ["In rev-vdW-DF2 and RPBE, the slab with the adsorbate ended with another spin than that in which it was relaxed.", "In HSE06, the DFT code gave the warning gap_may_close for the slab with the adsorbate.", "It counts as whole, but has 1 Ga–C bond stretched by over 18%, and so has gone part of the way to a reaction.", "With the adsorbate the slab has little or no gap in r²SCAN+rVV10, so the energy may depend more than usual on the cell, the mesh and the functional.", "In the product from another start the highest filled level lies on the slab, and in HSE06 is 1.8 eV above that of the clean one, when both are counted from the vacuum on the slab's far side. That is close to the clean one's gap on the relaxations' mesh (2.4 eV), given that a transfer of charge also shifts the bands. So electrons have probably gone into the slab's conduction band. That energy may then depend more than usual on the coverage and the functional, and a self-trapped state, which could be lower, wasn't searched for."]}, "runs_below": "They are those on the slab with its adsorbate, and any that ran out of memory. The references' had like inputs, and are left out with their warnings. The first steps were stopped after six on purpose, which the DFT code can call a failure.", "run_times": ["relaxations with a learned potential, and not DFT (166 atoms): 50 s on one shared H100.", "search for poses with the learned potential PET-MAD-S 1.6.0 and D3 (166 atoms): 2,052 s on 16 vCPUs (AMD EPYC).", "r²SCAN+rVV10 first steps from several poses in the DFT code, 4 runs (166 atoms): 255 to 2,140 s each on 8 vCPUs (AMD EPYC, Intel Xeon).", "r²SCAN+rVV10 relaxation, 5 runs (166 atoms): 58 to 1,220 s each on 8 vCPUs (AMD EPYC, Intel Xeon).", "run in the DFT code that needed more memory, 7 runs: 170 to 1,395 s each on 8 vCPUs (AMD EPYC, Intel Xeon).", "r²SCAN+rVV10 single point, 6 runs (166 atoms): 136 to 2,584 s each on 16 vCPUs (Intel Xeon).", "r²SCAN+rVV10 relaxation, 2 runs (166 atoms): 598 to 1,015 s each on 16 vCPUs (AMD EPYC, Intel Xeon).", "r²SCAN+rVV10 single point, 2 runs (166 atoms): 700 to 1,421 s each on 8 vCPUs (Intel Xeon).", "rev-vdW-DF2 and RPBE single points, 2 runs (166 atoms): 58 to 650 s each on 8 vCPUs (AMD EPYC, Intel Xeon).", "HSE06 single point (166 atoms): 1,066 s on 16 vCPUs (AMD EPYC).", "HSE06 single point (166 atoms): 546 s on 8 vCPUs (AMD EPYC).", "ωB97M-V single point (166 atoms): 4,194 s on 16 vCPUs (Intel Xeon).", "r²SCAN+rVV10 single point, 2 runs (166 atoms): 629 to 921 s each on 32 vCPUs (Intel Xeon).", "rev-vdW-DF2 single point (166 atoms): 297 s on 32 vCPUs (AMD EPYC).", "RPBE single point (166 atoms): 481 s on 32 vCPUs (Intel Xeon).", "rev-vdW-DF2 single point (166 atoms): 87 s on 16 vCPUs (AMD EPYC).", "RPBE single point (166 atoms): 212 s on 16 vCPUs (Intel Xeon)."]}